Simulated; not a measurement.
{"property": "hyperfine couplings of a paramagnetic defect, as ESR and ENDOR would see them", "host": "α-Al₂O₃", "formula": "Al2O3", "defect": "Ca on a site of Al", "symbol": "Ca_Al", "charge": 2, "spin_S": "3/2", "method": "Every coupling is calculated by DFT, and not measured, in the plane-wave PAW program VASP 6.6.1 (a patched build), with the tensors as in Szász, Hornos, Marsman and Gali (Phys. Rev. B 88, 075202). Each is under its method's name: the screened hybrid HSE06; DD-PBE0, an unscreened hybrid with a share of 1/ε∞ = 0.322 of exact exchange (with ε∞ from r²SCAN in our DFT code); the meta-GGA r²SCAN; or the GGA PBEsol. With less exact exchange a trapped carrier tends to spread further. The cell has 190 sites, on r²SCAN's lattice from our DFT code, with the Γ point alone, a cutoff of 400 eV and the PAW files Al_GW, Ca_sv_GW and O. The starting structure and the spin came from an earlier search over sites, shapes and spins, in r²SCAN and HSE06 in our DFT code. HSE06 relaxed it at that spin, aiming at forces under 0.05 eV/Å. Each method was then made self-consistent at that one structure and spin, from HSE06's orbitals. The contact term includes VASP's perturbative term for the core's polarisation at O, which VASP finds with a GGA's potential in every method. It leaves out the frozen core's polarisation at Al and Ca. No zero-field splitting is given, since this method can't give one for spins on heavier atoms or on separate anions. The calculation is scalar-relativistic, with no spin–orbit coupling, and so has no g shift and no orbital term. It has no vibrations either. Nuclear spins, moments and abundances are from EasySpin's table, after Stone (IAEA INDC(NDS)-0658 and 0650).", "lab_check": "For nuclei other than transition-metal guests' own, the method passed its check against 73 measured couplings of 45 centres: HSE06's median error in a coupling's size was 7%, with 65 within 30%. DD-PBE0's was 7%, r²SCAN's 10% and PBEsol's 19%. HSE06's median error in 16 measured quadrupole couplings' sizes was 8%, and 58 of 71 centres had the point group of their source's model. Signs weren't checked, and many of the measured values were read from abstracts or from others' tables. Another 8 measured centres have no finished calculation.", "known_error": "In tests in HSE06 on a few centres, the largest coupling of the atom with the most spin changed by up to 7% in a cell twice as large (5 centres, in SiC, AlN, Si₃N₄ and HfO₂), by up to 3% with a higher cutoff and finer grids (9 centres), and by under 1% when relaxed further (10). In the first two of those tests, weaker couplings changed by up to 11% and 6%. All of those were at the Γ point. For five more centres in smaller cells of InGaZnO₄, In₂O₃ and ZnO, three of them at a mean-value point, the higher cutoff and finer grids changed none by over 4%. In narrower gaps the spin reaches further, and the errors are larger: for Se⁺ in Si, in PBEsol, 512 sites on a mesh changed the nearest Si's coupling by about 20%, and a weaker one by over a factor of two. Each PAW file was tested on a few small radicals or free ions, against all-electron X2C in PySCF in the same functional, with the coupling's operator by our own code. Each isotope below has VASP's error in a for the worst test with s-like spin, and for the worst with pure p or d spin, whose a comes from polarisation alone, where there was such a test. Those errors are percentages of the all-electron HSE06 value, and a positive one lies on the side away from zero. With p or d spin, much of r²SCAN's and PBEsol's difference from HSE06 in a is this error in the core's treatment, so b and the atoms' spins compare the functionals more fairly. The field gradients weren't tested in that way. Quadrupole couplings of B, Zn, Ga, Ge and In may be somewhat off. Searching 61 defects again, with three times the random moves, found a lower state at 7 of their 183 stable charges (4%).", "definitions": "Couplings are for H = S·A·I, with the state's whole spin S, and include the sign of the isotope's magnetic moment. The isotropic part a is the contact term. The axial part b is half of the dipolar principal value of largest size, so an axial tensor has a + 2b along its axis and a − b across it. At g = 2, 28.0 MHz splits a line by 1 mT. Vzz is the electric field gradient's principal value of largest size, and η is |Vxx − Vyy|/|Vzz|. In the methods other than HSE06, b and Vzz are from the principal values whose axes lie nearest to HSE06's. An atom's spin is the net spin, in electrons, of all the space that is nearer to it than to any other atom, so a vacancy's is shared among its neighbours. The parts by angular momentum are those within its PAW sphere, which misses much of a diffuse orbital and can take in some of a neighbour's. Places are in Å from the defect's middle. They and the axes are in the Cartesian frame of the primitive cell below. A small v is a vacancy.", "notes": ["Another state, with Sz = 1/2, was relaxed too, and in HSE06 lies 0.00 eV below this one, which is too close to tell which is the ground state. That one has opposed spins, and so is a mixture of spin states, whose own energies usually lie further apart.", "The quadrupole coupling of Al may be somewhat too small, through its PAW file."], "structure_in_HSE06": {"in_words": "One Ca lies 0.30 Å from a 6-fold site of Al, with 6 O at 2.16 to 2.27 Å.", "atoms_as_element_x_y_z_spin": ["Ca 0.00 0.00 0.00 0.04", "O 2.07 0.18 -0.59 0.44", "O -1.19 1.70 -0.59 0.44", "O -0.88 -1.89 -0.59 0.44", "O 0.74 -1.33 1.68 0.01", "O -1.52 0.02 1.68 0.01", "O 0.78 1.31 1.68 0.01", "O -3.10 2.67 -0.46 0.47", "O 3.86 1.35 -0.46 0.47", "O -0.76 -4.02 -0.46 0.47"]}, "spin_on_all_atoms_by_element": {"HSE06": {"Al": -0.04, "Ca": 0.04, "O": 3.0}, "DD-PBE0": {"Al": -0.05, "Ca": 0.04, "O": 3.01}, "r²SCAN": {"Al": -0.04, "Ca": 0.04, "O": 3.0}, "PBEsol": {"Al": -0.01, "Ca": 0.04, "O": 2.97}}, "isotopes": {"⁴³Ca": {"I": "7/2", "γ/2π_MHz/T": -2.869, "Q_barn": -0.0408, "natural_abundance_percent": 0.135, "tests_on_radicals": {"with s-like spin": {"all_electron_a_in_HSE06_MHz": -299, "VASP's_error_percent": {"HSE06": 2, "r²SCAN": 3, "PBEsol": 3}}, "VASP's_error_in_b_in_HSE06_percent": -3}}, "¹⁷O": {"I": "5/2", "γ/2π_MHz/T": -5.774, "Q_barn": -0.0256, "natural_abundance_percent": 0.038, "tests_on_radicals": {"with s-like spin": {"all_electron_a_in_HSE06_MHz": -275, "VASP's_error_percent": {"HSE06": 3, "r²SCAN": 15, "PBEsol": 6}}, "with pure p spin": {"all_electron_a_in_HSE06_MHz": -58.8, "VASP's_error_percent": {"HSE06": 5, "r²SCAN": 69, "PBEsol": 19}}, "VASP's_error_in_b_in_HSE06_percent": 2}}, "²⁷Al": {"I": "5/2", "γ/2π_MHz/T": 11.103, "Q_barn": 0.1466, "natural_abundance_percent": 100.0, "tests_on_radicals": {"with s-like spin": {"all_electron_a_in_HSE06_MHz": 640, "VASP's_error_percent": {"HSE06": -1, "r²SCAN": -5, "PBEsol": 0}}, "with pure p spin": {"all_electron_a_in_HSE06_MHz": -118, "VASP's_error_percent": {"HSE06": 4, "r²SCAN": 11, "PBEsol": -4}}, "VASP's_error_in_b_in_HSE06_percent": 0}}}, "about_the_shells": "No symmetry was imposed on the runs. The approximate point group has those of the crystal's operations that keep the nearby atoms within 0.07 Å (0.2 Å in a flexible network, if its bonds match), and the main spins and their couplings within 15%, in HSE06 or on a mesh if one was run. Spins and tensors are averaged over it, since the supercell and its k-point often have less symmetry than the defect. Where they split like nuclei by more than that, the group found is too low. A shell is the nuclei of one element that lie about as far from the defect's middle and whose principal values match within about 5% of the largest, by symmetry or by chance. Its values are their mean, and its place, neighbours and axis are those of one of them. Only the defect's own atoms, those with the most spin and the most strongly coupled are given, and none that lies nearly as close to the defect's image in the next cell. The values are for one frozen structure, whose spin can be gathered on fewer atoms than ESR finds. A real centre that hops or tunnels between like distortions shows their average, and one on another of the host's sites may differ.", "approximate_point_group": "C3", "shells": [{"nucleus": "⁴³Ca", "count": 1, "role": "the defect's own", "place_Å": "0.00 0.00 0.00", "from_the_nearest_atom_with_the_most_spin_Å": 4.12, "neighbours": "6 O at 2.16 to 2.27 Å", "spin_on_each_atom": {"HSE06": 0.041, "DD-PBE0": 0.04, "r²SCAN": 0.038, "PBEsol": 0.041}, "spin_in_its_sphere_in_HSE06": {"s": 0.01, "p": 0.016, "d": 0.02}, "isotropic_a_MHz": {"HSE06": -11.6, "DD-PBE0": -12.3, "r²SCAN": -9.85, "PBEsol": -6.46}, "axial_b_MHz": {"HSE06": 0.88, "DD-PBE0": 0.88, "r²SCAN": 0.84, "PBEsol": 0.78}, "principal_values_in_HSE06_MHz": [-12.5, -12.5, -9.83], "axis_of_b_in_HSE06": "0.00 0.00 1.00", "quadrupole_coupling_eQVzz/h_MHz": {"HSE06": -1.38, "DD-PBE0": -1.36, "r²SCAN": -1.66, "PBEsol": -1.75}, "η_in_HSE06": 0.0}, {"nucleus": "¹⁷O", "count": 3, "place_Å": "-1.19 1.70 -0.59", "from_the_nearest_atom_with_the_most_spin_Å": 2.14, "neighbours": "3 Al at 1.87 to 1.95 Å, 1 O at 2.14 Å and 1 Ca at 2.16 Å", "spin_on_each_atom": {"HSE06": 0.445, "DD-PBE0": 0.453, "r²SCAN": 0.414, "PBEsol": 0.371}, "spin_in_its_sphere_in_HSE06": {"s": 0.011, "p": 0.382}, "isotropic_a_MHz": {"HSE06": -21.4, "DD-PBE0": -23.4, "r²SCAN": -26.2, "PBEsol": -13.4}, "core's_part_of_a_in_HSE06_MHz": 20.6, "axial_b_MHz": {"HSE06": -24.7, "DD-PBE0": -25.3, "r²SCAN": -23.0, "PBEsol": -19.9}, "principal_values_in_HSE06_MHz": [-70.8, 3.35, 3.29], "axis_of_b_in_HSE06": "0.76 -0.65 -0.03", "quadrupole_coupling_eQVzz/h_MHz": {"HSE06": -7.12, "DD-PBE0": -7.4, "r²SCAN": -6.23, "PBEsol": -5.07}, "η_in_HSE06": 0.27}, {"nucleus": "¹⁷O", "count": 3, "role": "the one with the most spin in HSE06", "place_Å": "-0.76 -4.02 -0.46", "neighbours": "4 Al at 1.88 to 2.13 Å and 1 O at 2.14 Å", "spin_on_each_atom": {"HSE06": 0.47, "DD-PBE0": 0.485, "r²SCAN": 0.422, "PBEsol": 0.373}, "spin_in_its_sphere_in_HSE06": {"s": 0.01, "p": 0.403}, "isotropic_a_MHz": {"HSE06": -19.1, "DD-PBE0": -21.2, "r²SCAN": -24.8, "PBEsol": -11.3}, "core's_part_of_a_in_HSE06_MHz": 21.7, "axial_b_MHz": {"HSE06": -25.8, "DD-PBE0": -26.7, "r²SCAN": -23.2, "PBEsol": -19.9}, "principal_values_in_HSE06_MHz": [-70.7, 6.75, 6.69], "axis_of_b_in_HSE06": "-0.10 0.94 -0.31", "quadrupole_coupling_eQVzz/h_MHz": {"HSE06": -8.23, "DD-PBE0": -8.61, "r²SCAN": -7.09, "PBEsol": -5.86}, "η_in_HSE06": 0.41}, {"nucleus": "²⁷Al", "count": 3, "place_Å": "0.04 -2.76 -1.97", "from_the_nearest_atom_with_the_most_spin_Å": 2.13, "neighbours": "6 O at 1.80 to 2.13 Å", "spin_on_each_atom": {"HSE06": -0.006, "DD-PBE0": -0.008, "r²SCAN": -0.005, "PBEsol": -0.002}, "spin_in_its_sphere_in_HSE06": {"s": -0.003, "p": -0.004, "d": -0.001}, "isotropic_a_MHz": {"HSE06": -8.46, "DD-PBE0": -9.45, "r²SCAN": -6.51, "PBEsol": -5.03}, "axial_b_MHz": {"HSE06": 0.24, "DD-PBE0": 0.28, "r²SCAN": 0.16, "PBEsol": 0.09}, "principal_values_in_HSE06_MHz": [-8.81, -8.6, -7.98], "axis_of_b_in_HSE06": "-0.14 0.94 0.32", "quadrupole_coupling_eQVzz/h_MHz": {"HSE06": -6.46, "DD-PBE0": -6.44, "r²SCAN": -6.39, "PBEsol": -6.55}, "η_in_HSE06": 0.85}, {"nucleus": "²⁷Al", "count": 3, "place_Å": "0.02 -2.78 0.90", "from_the_nearest_atom_with_the_most_spin_Å": 2.0, "neighbours": "6 O at 1.80 to 2.04 Å", "spin_on_each_atom": {"HSE06": -0.007, "DD-PBE0": -0.008, "r²SCAN": -0.006, "PBEsol": -0.004}, "spin_in_its_sphere_in_HSE06": {"s": -0.002, "p": -0.003, "d": -0.002}, "isotropic_a_MHz": {"HSE06": -5.16, "DD-PBE0": -5.55, "r²SCAN": -4.58, "PBEsol": -4.37}, "axial_b_MHz": {"HSE06": -0.22, "DD-PBE0": -0.2, "r²SCAN": -0.21, "PBEsol": -0.22}, "principal_values_in_HSE06_MHz": [-5.59, -5.05, -4.83], "axis_of_b_in_HSE06": "0.82 -0.20 -0.53", "quadrupole_coupling_eQVzz/h_MHz": {"HSE06": 5.35, "DD-PBE0": 5.4, "r²SCAN": 5.12, "PBEsol": 5.12}, "η_in_HSE06": 0.27}, {"nucleus": "²⁷Al", "count": 3, "place_Å": "-0.01 2.87 -1.43", "from_the_nearest_atom_with_the_most_spin_Å": 3.25, "neighbours": "6 O at 1.82 to 1.99 Å", "spin_on_each_atom": {"HSE06": -0.002, "DD-PBE0": -0.002, "r²SCAN": -0.003, "PBEsol": -0.001}, "spin_in_its_sphere_in_HSE06": {"s": -0.001, "p": -0.002}, "isotropic_a_MHz": {"HSE06": -3.93, "DD-PBE0": -4.0, "r²SCAN": -4.14, "PBEsol": -3.49}, "axial_b_MHz": {"HSE06": 0.27, "DD-PBE0": 0.27, "r²SCAN": 0.23, "PBEsol": 0.22}, "principal_values_in_HSE06_MHz": [-4.4, -4.0, -3.39], "axis_of_b_in_HSE06": "0.73 0.55 -0.40", "quadrupole_coupling_eQVzz/h_MHz": {"HSE06": 2.73, "DD-PBE0": 2.74, "r²SCAN": 2.69, "PBEsol": 2.8}, "η_in_HSE06": 0.7}, {"nucleus": "²⁷Al", "count": 3, "place_Å": "-2.45 -4.12 0.35", "from_the_nearest_atom_with_the_most_spin_Å": 1.88, "neighbours": "6 O at 1.85 to 1.97 Å", "spin_on_each_atom": {"HSE06": -0.004, "DD-PBE0": -0.004, "r²SCAN": -0.004, "PBEsol": -0.003}, "spin_in_its_sphere_in_HSE06": {"s": -0.001, "p": -0.002, "d": -0.001}, "isotropic_a_MHz": {"HSE06": -3.77, "DD-PBE0": -3.92, "r²SCAN": -3.69, "PBEsol": -3.17}, "axial_b_MHz": {"HSE06": 0.27, "DD-PBE0": 0.26, "r²SCAN": 0.23, "PBEsol": 0.21}, "principal_values_in_HSE06_MHz": [-4.17, -3.9, -3.24], "axis_of_b_in_HSE06": "0.81 0.43 -0.40", "quadrupole_coupling_eQVzz/h_MHz": {"HSE06": -1.14, "DD-PBE0": -1.18, "r²SCAN": -1.05, "PBEsol": -1.12}, "η_in_HSE06": 0.8}, {"nucleus": "¹⁷O", "count": 3, "place_Å": "-3.83 4.13 1.63", "from_the_nearest_atom_with_the_most_spin_Å": 2.65, "neighbours": "4 Al at 1.85 to 1.99 Å", "spin_on_each_atom": {"HSE06": 0.02, "DD-PBE0": 0.017, "r²SCAN": 0.032, "PBEsol": 0.039}, "spin_in_its_sphere_in_HSE06": {"p": 0.018}, "isotropic_a_MHz": {"HSE06": -0.89, "DD-PBE0": -0.91, "r²SCAN": -1.44, "PBEsol": -0.65}, "core's_part_of_a_in_HSE06_MHz": 1.01, "axial_b_MHz": {"HSE06": -1.31, "DD-PBE0": -1.12, "r²SCAN": -1.89, "PBEsol": -2.16}, "principal_values_in_HSE06_MHz": [-3.5, 0.43, 0.41], "axis_of_b_in_HSE06": "-0.26 0.62 0.74", "quadrupole_coupling_eQVzz/h_MHz": {"HSE06": 2.15, "DD-PBE0": 2.21, "r²SCAN": 1.89, "PBEsol": 1.81}, "η_in_HSE06": 0.55}], "agreement_between_methods": {"about": "Each is against HSE06. The overlap is 1 − Σ|s − s′|/Σ(|s| + |s′|) over all atoms, and is 1 where their spins are the same. The counts and the mean are over the shells above that have a principal value of 5 MHz or more in HSE06, and the mean is of the changes' sizes, in the principal value whose axis lies nearest to that of HSE06's largest.", "DD-PBE0": {"overlap_of_the_atoms'_spins": 0.98, "shells_with_the_same_sign_of_a": "5 of 5", "same_strongest_shell": false, "mean_change_in_the_largest_principal_value_percent": 7}, "r²SCAN": {"overlap_of_the_atoms'_spins": 0.92, "shells_with_the_same_sign_of_a": "5 of 5", "same_strongest_shell": true, "mean_change_in_the_largest_principal_value_percent": 10}, "PBEsol": {"overlap_of_the_atoms'_spins": 0.83, "shells_with_the_same_sign_of_a": "5 of 5", "same_strongest_shell": true, "mean_change_in_the_largest_principal_value_percent": 29}}, "host_crystal": {"space_group": "R-3c", "primitive_cell_Å": ["-4.7596 0.0000 0.0000", "2.3798 -4.1219 0.0000", "-2.3798 1.3740 4.3321"], "supercell_matrix": [[-2, -3, -1], [0, 2, -1], [3, 0, -1]], "nearest_image_Å": 12.7}, "run_times": ["a rough start in PBEsol or PBEsol+U, an HSE06 relaxation, and the couplings in HSE06 and then in the three other methods, in VASP (190 atoms): 4,812 s on 16 vCPUs (AMD EPYC).", "a rough start in PBEsol or PBEsol+U and an HSE06 relaxation of the other state, in VASP (190 atoms): 2,513 s on 16 vCPUs (Intel Xeon)."]}